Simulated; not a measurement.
{"formula": "Ba6Y2Ti4O17", "space_group": "P6_3/mmc", "property": "electronic permittivity and Born charges", "method": {"name": "HSE06 perturbation theory, with the ions held, on the structure from r²SCAN", "program": "dft", "known_error": "In our tests of HSE06 on 19 crystals without moments, the electronic permittivity was typically 2% from the measured one, and at worst 35% too low."}, "notes": ["The indices and the reflectance, at normal incidence, hold well below the gap and above the vibrations, and the polarisability is by Clausius and Mossotti's relation. A single permittivity is a mean over directions, and the single index and the reflectance follow from the mean electronic permittivity. The principal indices are listed lowest first, and the birefringence is their spread.", "Tensors have x along a and y in the plane of a and b, and a Born tensor is that of the atom at its site's listed position, with a row for each direction of the field. An element's sites are numbered in the structure's order.", "The remaining notes are on the crystal's structure and ground state.", "In a wide-gap oxide of Ti, V, Nb, Ta, Mo or W, the gap in r²SCAN is typically 0 to 15% below the measured edge of absorption, by our tests."], "caution": "Some of these results are doubtful; see the notes after them.", "structure": {"cell": {"a": 5.934, "c": 29.719}, "sites": [["Ba", "2a", 0, 0, 0], ["Ba", "2b", 0, 0, 0.25], ["Ba", "4f", "1/3", "2/3", 0.0897], ["Ba", "4f", "1/3", "2/3", 0.6843], ["Y", "4e", 0, 0, 0.1268], ["Ti", "4f", "1/3", "2/3", 0.2039], ["Ti", "4f", "1/3", "2/3", 0.5543], ["O", "4f", "1/3", "2/3", 0.005], ["O", "6h", 0.4819, 0.9638, 0.25], ["O", "12k", 0.1681, 0.3362, 0.5772], ["O", "12k", 0.1757, 0.3514, 0.1698]], "relaxed_in": "r²SCAN", "starting_structure": "a measured one from the Crystallography Open Database"}, "values": {"electronic_permittivity": 3.89, "refractive_index": 1.97, "principal_refractive_indices": [1.957, 1.957, 2.006], "birefringence": 0.049, "reflectance_below_the_gap": 0.107, "electronic_polarisability_Å3_per_formula_unit": 53.1, "electronic_permittivity_tensor": [[3.83, 0, 0], [0, 3.83, 0], [0, 0, 4.02]], "born_charges_e": [{"site": "Ba1", "mean": 2.74, "tensor": [[2.65, 0, 0], [0, 2.65, 0], [0, 0, 2.93]]}, {"site": "Ba2", "mean": 2.66, "tensor": [[2.94, 0, 0], [0, 2.94, 0], [0, 0, 2.12]]}, {"site": "Ba3", "mean": 2.79, "tensor": [[2.41, 0, 0], [0, 2.41, 0], [0, 0, 3.54]]}, {"site": "Ba4", "mean": 2.77, "tensor": [[2.97, 0, 0], [0, 2.97, 0], [0, 0, 2.36]]}, {"site": "Y", "mean": 4.58, "tensor": [[4.46, 0, 0], [0, 4.46, 0], [0, 0, 4.82]]}, {"site": "Ti1", "mean": 4.97, "tensor": [[4.79, 0, 0], [0, 4.79, 0], [0, 0, 5.34]]}, {"site": "Ti2", "mean": 3.75, "tensor": [[3.52, 0, 0], [0, 3.52, 0], [0, 0, 4.22]]}, {"site": "O1", "mean": -2.28, "tensor": [[-1.27, 0, 0], [0, -1.27, 0], [0, 0, -4.29]]}, {"site": "O2", "mean": -2.58, "tensor": [[-1.8, 0, 0], [0, -3.22, 0], [0, 0, -2.73]]}, {"site": "O3", "mean": -2.43, "tensor": [[-1.73, 0, 0], [0, -3.41, 0.93], [0, 1.01, -2.17]]}, {"site": "O4", "mean": -2.7, "tensor": [[-1.77, 0, 0], [0, -3.7, -1.16], [0, -1.07, -2.64]]}]}, "ground_state": {"method": "r²SCAN", "program": "dft", "energy_above_hull_meV_per_atom": 0, "magnetic_order": "none"}, "notes_on_the_results": {"notes": ["The structure's stability wasn't tested in HSE06. In r²SCAN a vibration at Γ is imaginary, at 70i cm⁻¹."]}, "run_times": {"this_property": ["HSE06 single point (58 atoms, 9 k-points): 57 s on 16 vCPUs (AMD EPYC).", "HSE06 DFPT permittivity and Born charges with their ground state (58 atoms, 9 k-points): 17 min on 32 vCPUs (AMD EPYC).", "Together these used 9.4 vCPU-hours."]}}